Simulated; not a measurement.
{"formula": "V5CrGa2", "space_group": "P-4m2", "property": "relaxed structure and formation energy", "method": {"name": "r²SCAN", "program": "dft", "known_error": "On magnetic metals in our tests, it missed measured formation enthalpies by 0.08 eV per atom and volumes by 2% on average. Its competing phases and elements may have used any of our builds. Put on one zero, their energies agreed within 0.13 meV per atom in nine of ten, but about one magnetic run in fifty ended in another state."}, "notes": ["A learned potential took the relaxation's first steps, and DFT finished it. No distortion of lower symmetry was looked for, except any that an order of spins or orbitals brings, so the crystal may be unstable against one.", "The hull is built from a list of measured and predicted phases of these elements, in the same method. Most of those were relaxed by a learned potential and then loosely by DFT, which in a few left the potential's cell as it was.", "In our tests the cohesive energies of 22 transition metals missed by 0.4 eV per atom on average, and a compound carries its elements' errors in proportion.", "The states at the Fermi level are averaged over about 0.1 eV.", "A label such as V1 counts that element's sites, in the structure's order.", "The formation energy is relative to bcc V, antiferromagnetic bcc Cr and α-Ga.", "Our list of phases has no other structure of this formula, so none was compared.", "r²SCAN puts the magnetic metals Cr, Fe and Co too low in energy beside many of their compounds, so one that has been made can seem unstable, most of all where that element is among its competing phases. In our tests, the formation energies of CoSb, Co₂P, Zr₂Co, HfCo₂, FeGe, FeSi and Cr₃Si lay about 0.1 to 0.2 eV per atom above measured ones, but those of Pt's alloys with Cr or Fe (CrPt₃, FePt, FePt₃ and Fe₃Pt) lay about as far below.", "r²SCAN can give a metal moments that are too large, or that the real one lacks, and can choose the wrong order.", "r²SCAN's large moments on V made several metals' volumes over 5% too large in our tests."], "caution": "Some of these results are doubtful; see the notes after them.", "values": {"formation_energy_eV_per_atom": -0.213, "energy_above_hull_meV_per_atom": 33, "cohesive_energy_eV_per_atom": 4.28, "band_gap_eV": 0.0, "states_at_fermi_level_per_eV_per_atom": 0.69, "unenhanced_sommerfeld_coefficient_mJ_per_K2_per_mol_of_atoms": 1.61, "density_g_per_cm3": 6.67, "volume_Å3_per_atom": 13.89, "magnetic_order": "ferrimagnetic", "kind_of_order_is_decided_in_this_method": true, "net_moment_μB_per_formula_unit": 0.35, "dimensions_of_bonding": 3, "is_polar": false, "nearest_neighbours_Å": {"V–V": 2.37, "V–Cr": 2.41, "V–Ga": 2.68}, "neighbours": {"V1": "2 Cr at 2.41 Å (180° apart), 4 Ga at 2.69 Å and 8 V at 2.94 Å", "V2": "8 V (2 at 2.37 to 2.43 and 6 at 2.91 to 2.96 Å), 4 Ga (2 at 2.68, 1 at 2.70 and 1 at 2.71 Å) and 2 Cr at 2.95 Å", "Cr": "10 V (2 at 2.41 and 8 at 2.95 Å) and 4 Ga at 2.68 Å", "Ga": "10 V at 2.68 to 2.71 Å and 2 Cr at 2.68 Å [icosahedron]"}, "lowest_mixture_of_other_formulas": [{"formula": "V3Ga", "space_group": "Fm-3m", "share_of_atoms": 0.75, "formation_energy_eV_per_atom": -0.278, "structure_is_from": "our own calculations"}, {"formula": "VGa", "space_group": "P4/mmm", "share_of_atoms": 0.125, "formation_energy_eV_per_atom": -0.301, "structure_is_by_analogy": true}, {"formula": "Cr", "share_of_atoms": 0.125}], "energy_above_that_mixture_meV_per_atom": 33}, "structure": {"cell": {"a": 4.801, "c": 4.822}, "sites": [["V", "1a", 0, 0, 0], ["V", "4k", 0.2535, 0.5, 0.2474], ["Cr", "1d", 0, 0, 0.5], ["Ga", "2g", 0, 0.5, 0.7485]], "relaxed_in": "r²SCAN", "before_relaxation": {"source": "a calculated one from the Open Quantum Materials Database", "space_group": "P-4m2", "cell": {"a": 4.698, "c": 4.772}, "sites": [["V", "1a", 0, 0, 0], ["V", "4k", 0.2439, 0.5, 0.2528], ["Cr", "1d", 0, 0, 0.5], ["Ga", "2g", 0, 0.5, 0.7496]]}}, "notes_on_the_results": {"notes": ["The relaxed crystal is itself among the listed phases, one from OQMD.", "In its magnetic order, a distortion strains the crystal by up to 0.5% and shifts atoms by up to 0.06 Å, which is averaged out in the structure that is given."]}, "run_times": {"relaxation_and_ground_state": ["The learned potential PET-OMat, first guess at the structure, which DFT may not use (8 atoms): 7 s on 4 vCPUs (AMD EPYC).", "r²SCAN single point, 4 runs (8 atoms, spin-polarised): from 61 s (288 k-points, light settings) to 2.7 min (5×5×5 k-mesh) on 4 vCPUs (Intel Xeon), summing to 7.7 min.", "r²SCAN relaxation, 4 runs (spin-polarised): from 33 s (8 atoms, 360 k-points, 7 steps) to 1.9 min (16 atoms, 192 k-points, 8 steps) on 16 vCPUs (Intel Xeon), summing to 4.7 min.", "r²SCAN single point, 23 runs (8 atoms): from 15 s (288 k-points, light settings) to 72 s (288 k-points, spin-polarised, light settings) on 4 vCPUs (Intel Xeon), summing to 15 min.", "r²SCAN single point, 15 runs (spin-polarised): from 7 s to 51 s (both of those: 16 atoms, 144 k-points, light settings) on 16 vCPUs, summing to 5.3 min.", "r²SCAN single point with band energies (8 atoms, 800 k-points, bands at 497 k-points, spin-polarised): 24 s on 16 vCPUs (AMD EPYC).", "Together these used 4.3 vCPU-hours."]}}